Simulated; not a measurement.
{"formula": "Cs3Ce2ZrS6", "space_group": "C2/m", "property": "magnetic ground state among collinear orders", "method": {"name": "r²SCAN+rVV10", "program": "dft", "known_error": "On compounds of Ce, Yb and the actinides in our tests, it told rightly whether a magnet has a net moment or is an antiferromagnet in 29 of 41, and gave moments to 30 of 43 that have no magnetic order. Its competing phases and elements may have used any of our builds. Put on one zero, their energies agreed within 0.13 meV per atom in nine of ten, but about one magnetic run in fifty ended in another state."}, "notes": ["The moments are spins alone, and a site's is that within a sphere whose radius is about 0.4 of its atom's shortest bond.", "r²SCAN leaves the 4f electron of trivalent Ce at the Fermi level, which can make an insulator a metal. A partly filled 4f shell has several states in r²SCAN, and a calculation can end in one that is up to 0.1 eV per atom above the lowest.", "r²SCAN+rVV10 can give a metal moments that are too large, or that the real one lacks, and can choose the wrong order.", "The moment on Ce is the spin alone, without the orbital moment, which opposes the spin and is usually larger."], "caution": "Some of these results are doubtful; see the notes after them.", "structure": {"cell": {"a": 7.096, "b": 12.278, "c": 8.364, "beta": 106.44}, "sites": [["Cs", "2a", 0, 0, 0], ["Cs", "4g", 0, 0.3296, 0], ["Ce", "4h", 0, 0.1666, 0.5], ["Zr", "2d", 0, 0.5, 0.5], ["S", "4i", 0.2534, 0, 0.6861], ["S", "8j", 0.2163, 0.3455, 0.6845]], "relaxed_in": "r²SCAN+rVV10", "starting_structure": "a calculated one from the Alexandria database"}, "values": {"magnetic_order": "antiferromagnetic", "kind_of_order_is_decided_in_this_method": false, "net_moment_μB_per_formula_unit": 0.0, "site_moments_μB": {"Ce": [1.02, -1.02], "Zr": [0.12, -0.12]}, "list_of_orders": [{"order": "the ground state's order (spins opposed in 2/3 of the Ce–Ce pairs at 4.09 Å, all at 7.07 Å and half at 7.10 Å)", "energy_meV_per_magnetic_atom": -55}, {"order": "spins opposed in none of the Ce–Ce pairs at 4.09 Å, none at 7.07 Å, none at 7.10 Å and all of the Ce–Zr pairs at 8.37 Å", "energy_meV_per_magnetic_atom": -27}, {"order": "parallel spins", "energy_meV_per_magnetic_atom": 0}]}, "ground_state": {"method": "r²SCAN+rVV10", "program": "dft", "energy_above_hull_meV_per_atom": 59}, "notes_on_the_results": {"notes": ["By their coarse meshes of k-points, the list's energies can be several meV off.", "The magnetic order is undecided, since the states that were compared may fill their orbitals differently. The values are for the one that ends lowest. Spins are opposed in 2/3 of the Ce–Ce pairs at 4.09 Å. The spins form (110) layers 2.0 to 4.0 Å apart, two up and two down.", "This is the lowest state found from 12 collinear starts. The list's distances and energies, per Ce, are from rougher runs with fewer k-points, on the structure relaxed from parallel spins. With the two compared states relaxed and with the full k-points, this state lies 55 meV per Ce below parallel spins. The list leaves out further states, from +44 up.", "In our runs on such 4f spins, the parallel order and the best opposed one mostly lie within a few meV, so a difference this large probably comes from another filling of the 4f orbitals. So the order is in doubt."]}}